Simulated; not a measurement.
{"formula": "NiRhSb6", "space_group": "C2/m", "property": "Mössbauer parameters", "of": {"nucleus": "121Sb"}, "method": {"name": "r²SCAN+rVV10", "program": "dft", "known_error": "In our tests its isomer shifts missed 16 measured ones by 0.5 mm/s on average, and its quadrupole couplings missed 83 measured ones of various elements, three of them Sb's, by 10% in the median."}, "notes": ["The parameters are for atoms at rest. Velocities are for the γ ray of 37.13 keV. The coupling is eQVzz, for the ground level's tabulated quadrupole moment Q of −543 mb (Stone, IAEA, INDC(NDS)-0833, 2021). A site's number counts its element's sites in the structure's order.", "The isomer shift is against InSb, from the density at the nucleus by a straight line that is fitted to the measured shifts of 16 sites. In our tests that line put InSb itself at +0.47 mm/s, and not at zero. How well it ranks similar crystals hasn't been tested.", "Spin–orbit coupling is left out, which can move the gradients at and beside Sb. In our tests it moved some heavy elements' by next to nothing, and Bi's in Bi₂Se₃ by over half.", "Where the asymmetry is near 1, the signs and Vzz's axis say little."], "values": {"sites": {"Sb1": {"isomer_shift_mm_per_s": -0.53, "quadrupole_coupling_mm_per_s": 7.35, "Vzz_1e21_V_per_m2": -16.8, "asymmetry": 0.91, "Vzz_axis": "along b"}, "Sb2": {"isomer_shift_mm_per_s": -1.49, "quadrupole_coupling_mm_per_s": 3.3, "Vzz_1e21_V_per_m2": -7.54, "asymmetry": 0.9, "Vzz_axis": "along b"}, "Sb3": {"isomer_shift_mm_per_s": -1.02, "quadrupole_coupling_mm_per_s": 6.14, "Vzz_1e21_V_per_m2": -14.0, "asymmetry": 0.66, "Vzz_axis": "at 38° to its shortest bond (to Ni)"}, "Sb4": {"isomer_shift_mm_per_s": -1.0, "quadrupole_coupling_mm_per_s": 6.16, "Vzz_1e21_V_per_m2": -14.1, "asymmetry": 0.63, "Vzz_axis": "at 38° to its shortest bond (to Ni)"}}, "mean_isomer_shift_mm_per_s": -1.01}, "structure": {"cell": {"a": 13.023, "b": 9.231, "c": 9.209, "beta": 134.99}, "sites": [["Ni", "4e", 0.25, 0.25, 0], ["Rh", "4f", 0.25, 0.25, 0.5], ["Sb", "4i", 0.1531, 0, 0.312], ["Sb", "4i", 0.1589, 0, 0.9951], ["Sb", "8j", 0.0038, 0.3383, 0.6604], ["Sb", "8j", 0.1617, 0.3438, 0.1581]], "relaxed_in": "r²SCAN+rVV10", "starting_structure": "a calculated one from the Alexandria database"}, "ground_state": {"method": "r²SCAN+rVV10", "program": "dft", "energy_above_hull_meV_per_atom": 27, "magnetic_order": "none"}, "notes_on_the_results": {"notes": ["By Löwdin's projections, Sb1's valence shell holds 1.68 s and 3.24 p electrons, of which the p orbital along the axis of Vzz holds 1.18 electrons, and the two across it 1.03 each on average; Sb3's valence shell holds 1.72 s and 3.27 p electrons, of which the p orbital along the axis of Vzz holds 1.17 electrons, and the two across it 1.05 each on average; Sb4's valence shell holds 1.72 s and 3.27 p electrons, of which the p orbital along the axis of Vzz holds 1.18 electrons, and the two across it 1.05 each on average. These counts move charge from anions to cations, so they compare only between sites with like neighbours, and to about 0.03 electron. In our tests an imbalance of under 0.2 electron followed the gradient poorly. In a few test crystals an s electron was worth about −19 mm/s of shift, and a p electron +1."]}, "run_times": {"this_property": ["r²SCAN+rVV10 single point with electric field gradients, 2 runs (16 atoms): 16 s (256 k-points) and 29 s (500 k-points) on 16 vCPUs (AMD EPYC).", "r²SCAN+rVV10 single point (16 atoms, 256 k-points): 29 s on 16 vCPUs (AMD EPYC).", "Together these used 20 vCPU-minutes."]}}